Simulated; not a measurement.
{"formula": "CuInS2", "space_group": "P-4m2", "property": "point defect", "of": {"defect": "V on Cu's site"}, "method": {"name": "HSE06 supercell at one k-point, with the atoms relaxed from where r²SCAN left them after a search in PBEsol, and corrected for its size, with r²SCAN's changes of energy in a larger supercell of 96 atoms", "program": "VASP 6.6.1, with our DFT code for the band gap and the permittivities, our DFT code for the step to the valence-band top and the gap's change on relaxing, and pydefect 0.10.1 for the correction", "known_error": "Twelve levels of V to Ni in five semiconductors, none an oxide or halide, lay 0.2 eV too near the valence band on average and up to 0.75; those tests had no larger supercell and no relaxation in the hybrid. Any check of this hybrid's levels against measurement, here or in the notes, used r²SCAN's step from the supercell's highest filled level to the valence-band top. None was repeated with the hybrid's own step, which is used here. That step is calculated in our DFT code, and is taken to be the same in VASP."}, "notes": ["Charges from +4 to 0 were calculated, in a supercell of 48 atoms whose images lie 10.4 Å apart. There, at one mean-value k-point, away from Γ, VASP relaxed 28 defect structures with PBEsol, and then, with r²SCAN, the best at each charge that the defect held. A relaxation stops, often at its first step in the second functional, once it is predicted to gain under 4 meV more in the first or 8 meV in the second, and that gain is counted. One that runs out of steps may have up to 50 meV left. The size correction (after Kumagai and Oba) uses a static permittivity of 11.7 to 12.3 by axis. Across a direct gap of only 0.32 eV that permittivity may be too large, and so the correction too small.", "Only the nearest neighbours are listed, so longer bonds may be left out.", "The remaining notes are on the crystal's structure and ground state.", "r²SCAN puts Cu's and Ag's filled d levels too high, so such a compound's gap is typically 0.6 to 1.1 eV too narrow, and can close."], "caution": "Some of these results are doubtful; see the notes after them.", "values": {"host_band_gap_eV": 1.23, "stable_charges": [2, 1, 0], "further_charges_may_be_stable": true, "transition_levels": [{"charges": "+2/+1", "above_valence_band_eV": 0.23, "below_conduction_band_eV": 1.0}, {"charges": "+1/0", "above_valence_band_eV": null, "below_conduction_band_eV": null}], "capture_of_a_carrier": {"charge_before": 2, "captures": "electron", "zero_phonon_line_eV": 1.0, "relaxation_energy_eV": 0.35, "mean_phonon_energy_meV": 34, "huang_rhys_factor": 10.4, "classical_barrier_to_nonradiative_capture_eV": 0.3, "emission_peak_if_radiative_eV": 0.65, "emission_width_at_300_K_eV": 0.34}}, "structure": {"cell": {"a": 3.932, "c": 5.49}, "sites": [["Cu", "1a", 0, 0, 0], ["In", "1c", 0.5, 0.5, 0.5], ["S", "2g", 0, 0.5, 0.2222]], "relaxed_in": "r²SCAN", "starting_structure": "a calculated one from the Open Quantum Materials Database"}, "ground_state": {"method": "r²SCAN", "program": "our DFT code", "energy_above_hull_meV_per_atom": 0, "magnetic_order": "none"}, "notes_on_the_results": {"notes": ["VASP then relaxed the perfect cell and six of the defect's structures in HSE06, on the same lattice. The perfect cell's atoms moved by up to 0.04 Å, which gained 0.12 eV, and the defect's structures were given the same moves beforehand. The valence-band top is the perfect cell's highest level, moved by HSE06's own step from its k-point to the true top. The gap of 1.23 eV is HSE06's by our DFT code on r²SCAN's structure, plus the 0.11 eV by which relaxing widened it in the crystal's own cell. The step from the perfect cell's highest filled level to the valence-band top is 0.12 eV, by two HSE06 runs in our DFT code: the relaxed perfect supercell at its one k-point, and the crystal's own cell on a k-mesh, with its atoms given that part of the supercell's moves which keeps the crystal's symmetry. Having only one k-point shifts that level, usually downwards through the exact exchange, and counting the step from it cancels that error.", "With r²SCAN, VASP also relaxed the states that are stable or nearly so in a larger supercell, of 96 atoms whose images lie 13.5 Å apart, and corrected them likewise. That changed their energies by +0.05 eV at +2 and +0.04 eV at +1. HSE06 wasn't run in that cell, and its energies at those charges are given the same changes.", "As the Fermi level rises through the gap, the defect's charge goes from +2 to +1, then 0. (+2/+1) lies 0.23 eV above the valence-band top and 1.00 eV below the conduction-band bottom. (+1/0) isn't settled: at a charge of 0, a further electron may well be held like the one before it, but this method can't show by how much. It isn't known whether the defect can turn negative.", "Counting from the valence-band top, the study from r²SCAN's energies, in HSE06's gap of 1.12 eV on r²SCAN's structure, has (+2/+1) at 0.60 eV; (+1/0) not settled.", "At a charge of +2, with two unpaired electrons and 89% of the atoms' spin on one V, it has 4 S at 2.33 Å, where Cu had 4 S at 2.33 Å. At a charge of +1, with three unpaired electrons and 93% of the atoms' spin on one V, it has 4 S at 2.42 Å, where Cu had 4 S at 2.33 Å.", "In HSE06 some of the charge is in a band at a charge of +4, so that state is left out.", "The defect's own relaxation in HSE06 gained 0.02 eV at +2, 0.01 eV at +1 and 0.10 eV at 0.", "At a charge of +2 the defect can capture an electron from the conduction-band bottom, which frees 1.00 eV. The atoms then move, by 2.8 amu^½ Å in mass-weighted distance, and give 0.35 eV to phonons, so the emission peaks at 0.65 eV. Of that relaxation, 0.04 eV is the correction for the cell's size, mostly for the ions' polarisation beyond it. The motion and its forces are only those within the cell. By the forces that set off that motion, the phonons' mean energy is 34 meV, and so the Huang–Rhys factor is 10. That makes the band 0.26 eV wide at half its height in the cold, and 0.34 eV at 300 K. The two states' parabolas cross 0.30 eV up, which is the classical barrier to capture without light. Any error in HSE06's gap passes into these energies. Stiff modes rule the phonons' mean energy, so the Huang–Rhys factor is a lower bound. This isn't the light of a transition within V's own d or f shells, which wasn't calculated. In our one test, HSE06 put the emission of C in GaN 0.6 eV too low.", "Where V has a partly filled d or f shell, its levels are less sure, since its starting structures and spins come from semilocal functionals, and a hybrid too can misplace such a shell. That near the valence-band top, and at so high a charge, (+2/+1) may not lie in the gap at all, given the error of the correction for the cell's size.", "These further numbers aren't settled. By HSE06's own states, at +4, +2, +1 and 0, (+1/0) lies 0.45 eV inside the conduction band.", "Another form of this crystal is 1 meV per atom lower, so this one may be unstable to a distortion that this supercell can't hold."]}, "run_times": {"this_property": ["Our DFT code, r²SCAN single point (4 atoms, 96 k-points): 11 s on 4 vCPUs (AMD EPYC 7R43).", "Our DFT code, HSE06 single point with band energies (4 atoms, 245 k-points, bands at 4 k-points): 37 s on 16 vCPUs (AMD EPYC).", "Our DFT code, r²SCAN single point with band energies (4 atoms, 216 k-points, bands at 4 k-points): 7 s on 4 vCPUs (AMD EPYC).", "Our DFT code, r²SCAN DFPT Γ-point phonons, permittivity and Born charges with their ground state (4 atoms, 490 k-points, 5,415-point k-mesh for the density and further k-points of its own for the field's response): 2.0 min on 4 vCPUs (Intel Xeon Platinum 8488C).", "pydefect, finite-size charge corrections, 33 runs: 2 to 4 s each on 4 vCPUs, summing to 82 s.", "Our DFT code, HSE06 single point of the perfect supercell for the step to the valence-band top (48 atoms, 1 k-point): 19 s on 16 vCPUs (Intel Xeon).", "Our DFT code, HSE06 single point with band edges, on the relaxed atoms, for the step to the valence-band top (4 atoms, 245 k-points): 12 s on 16 vCPUs (Intel Xeon).", "Our DFT code, HSE06 single point with band edges for the step to the valence-band top (4 atoms, 245 k-points): 5 s on 16 vCPUs (Intel Xeon).", "Its runs, timed or not, include those on the perfect crystal, and the semilocal search for the defect's structures."]}}